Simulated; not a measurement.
{"formula": "CuInSe2", "space_group": "I-42d", "property": "the band gap as a Kohn–Sham gap plus an explicit derivative discontinuity", "method": {"name": "the GLLB-SC potential, starting from the crystal as relaxed in r²SCAN", "program": "GPAW 26.7.0", "run_in": "GLLB-SC", "in_general": "Kuisma and colleagues' potential (2010) models exact exchange, and jumps when an electron is added. It runs self-consistently on the ground state's structure, in any antiferromagnetic order, without spin–orbit coupling. Against measured gaps (Tran and Blaha's list, 2017), at measured cells, ours err by 0.35 eV without bias for 29 common s–p semiconductors. They average 0.8 eV too high for 19 wide-gap insulators, and 0.9 too low for four copper(I) compounds. GPAW gives the levels and the discontinuity, and our own scripts find the band edges. Any check in JDFTx uses pseudopotentials from an atomic solver of our own, since it can't read GPAW's files."}, "structure": {"cell": {"a": 5.803, "c": 11.672}, "sites": [["Cu", "4a", 0, 0, 0], ["In", "4b", 0, 0, 0.5], ["Se", "8d", 0.2203, 0.25, 0.125]], "relaxed_in": "r²SCAN", "starting_structure": "a measured one from the Crystallography Open Database"}, "values": {"band_gap_in_GLLB-SC_in_eV": 0.43, "excess_of_the_least_direct_gap_over_the_band_gap_in_GLLB-SC_in_eV": 0}, "notes_on_the_results": {"notes": ["Band gap in GLLB-SC, by GPAW, on the structure that r²SCAN gave: 0.43 eV, direct, at Γ.", "The Kohn–Sham levels lie 0.30 eV apart, and the derivative discontinuity raises the empty ones by 0.13 eV.", "Band gap in r²SCAN itself, by our DFT code in the ground state: none, or under 0.05 eV, as the valence and conduction bands touch or nearly do. Both edges are at Γ. The bands cross or nearly do, for instance at Γ."]}, "run_times": {"this_calculation": ["GPAW, GLLB-SC ground state and band-edge search (8 atoms, 147 k-points): 99 s on 16 vCPUs (AMD EPYC)."]}}